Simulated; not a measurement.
{"formula": "Ba3AlO", "space_group": "Pm-3m", "property": "surface energy and work function", "of": {"face": "(1 1 0)", "termination": "half a plane of Ba, with BaAlO at 1.92 Å beneath it as cut"}, "method": {"name": "r²SCAN+rVV10 on a slab", "program": "dft", "known_error": "In our r²SCAN tests on four faces of Fe and Ni, work functions were 0.25 to 1.0 eV too low, and Fe's mean surface energy matched measurement; other magnets' are untested."}, "notes": ["The slab was started in the crystal's magnetic order, and no other was tried at the face.", "The surface stress is rough: in our test on one face of a metal, it went from 0.8 to 1.9 N/m with the mesh and the thickness.", "The moments are sizes, for each element's outermost atoms, however deep those lie. Each is within a sphere whose radius is about 0.4 of its atom's shortest bond, so a change in that bond at the face changes the value by that alone.", "The cut leaves half of one plane on each side, and a face that ends in a whole plane can have very different values.", "The cut breaks 14.3 Ba–Al (3.85 Å) and 4.8 Ba–O (2.72 Å) bonds per nm², for the two new faces together.", "The slab is bare and stoichiometric. A learned potential (PET-OMat) chose its cut and starting positions, from which r²SCAN+rVV10 relaxed it. A reconstruction may have been missed, and no other thickness was tried."], "caution": "The crystal's structure or ground state is in some doubt; see the notes after the results.", "values": {"surface_energy_J_per_m2": 0.56, "work_function_eV": 2.16, "tensile_surface_stress_averaged_over_directions_N_per_m": 0.8, "outer_atoms_move_out_from_slab_middle_A": {"Ba": -0.38}, "moment_within_spheres_of_topmost_atoms_μB": {"Al": 0.29}, "their_moment_within_spheres_in_the_crystal_μB": {"Al": 0.31}}, "structure": {"cell": {"a": 5.442}, "sites": [["Ba", "3c", 0, 0.5, 0.5], ["Al", "1a", 0, 0, 0], ["O", "1b", 0.5, 0.5, 0.5]], "relaxed_in": "r²SCAN+rVV10", "starting_structure": "a calculated one from the Alexandria database", "slab": {"atoms": 15, "thickness_A": 11.5, "surface_cell": {"a": 5.44, "b": 7.7, "gamma": 90.0}}}, "ground_state": {"method": "r²SCAN+rVV10", "program": "dft", "energy_above_hull_meV_per_atom": 17, "magnetic_order": "ferromagnetic"}, "notes_on_the_results": {"notes": ["The remaining notes are on the crystal's structure and ground state.", "DFT often gives a metal weak moments that the real one lacks, so this one's may not be real."]}, "run_times": {"this_property": ["The learned potential PET-OMat, first guess at the structure, which DFT may not use (5 atoms): 11 s on 4 vCPUs (AMD EPYC).", "The learned potential PET-OMat, screening and relaxations of candidate slabs, 3 runs (at most 96 atoms): from 29 s (1 face) to 1.9 min (7 faces) on 16 vCPUs, summing to 3.2 min.", "r²SCAN+rVV10 relaxation in a fixed cell, 5 runs (spin-polarised, cell with vacuum): from 32 s (10 atoms, 49 k-points, 5 steps) to 5.0 min (40 atoms, 15 k-points, 5 steps) on 16 vCPUs, summing to 9.5 min.", "r²SCAN+rVV10 single point, 7 runs (spin-polarised): from 19 s (10 atoms, 100 k-points, cell with vacuum) to 3.5 min (40 atoms, 40 k-points, cell with vacuum) on 16 vCPUs, summing to 12 min.", "r²SCAN+rVV10 single point, 3 runs (5 atoms, spin-polarised): from 40 s (1,200 k-points) to 1.8 min (1,344 k-points) on 4 vCPUs (Intel Xeon), summing to 4.0 min.", "Together these used 6.7 vCPU-hours.", "These runs were for 5 cuts of its faces together."]}}